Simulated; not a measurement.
{"what": "The least recoil energy that knocks GeCl off a surface, as in sputtering and in the ion step of plasma atomic layer etching", "surface": "bare Ge(100), with buckled dimers (p(2×2)), then modified (added HCl: 4 in the cell, or 3.1 per nm²)", "kick": "It's given to the group GeCl, led by its Ge, along the outward normal. All its atoms get the same velocity, whereas a real collision usually hits one. Of a recoil of the Ge alone, only 67% would be the motion of the group as a whole, so its threshold could be quite different.", "series": "Other records change the material, its ending, the modifier, its coverage, the kicked atoms or the angle.", "method": "Born–Oppenheimer molecular dynamics in plane-wave PAW DFT, with r²SCAN in VASP, a cutoff of 400 eV and no dipole correction. It has a shifted 2×2 mesh, Gaussian smearing of 0.08 eV, whose free energy it follows, and the PAW files Cl, Ge and H.", "search": "The kicked atoms are given one common velocity, and the rest start still, at 0 K. Velocity Verlet moves them on VASP's forces, with no thermostat and a time step that keeps each move under about 0.1 Å. As bonds stretch, the electrons are solved again from spin-polarised starts, and a lower state is taken. A trial near the threshold then goes back to about where that state became the lower. The energy that it still gains is added to the outward motion of the kicked atoms and their ligands. A trial ends once the leading atom has turned back, or has come clear, with whatever it carries, by 2.5 Å more than the covalent radii's sum and at least 4 Å, or by 0.8 Å less once it's over the whole slab and pulled by under 0.2 eV/Å. One that does neither in 1.6 ps or 700 steps, or that nears the slab's next image, counts as not leaving. One that is clear counts as leaving if it has energy to spare. That is its kinetic energy along the normal, less the binding that remains and the numerical drift of the total energy, of which a hot molecule, or one with atoms that weren't kicked, is charged only its rise's share. The binding comes from the slab and the fragment calculated apart, each neutral and as it stands. Kicks are tried until one that takes it off and one that doesn't lie within 6%. That assumes that a stronger kick never does less, which can fail where the atom runs into others or can take them with it. Where that seemed likely, a weaker kick was tried too.", "limits": "This is one site and one direction, and counts only the first flight. What leaves is taken to be neutral, and the electrons stay in their lowest state that was found. Their total spin is free to change, which a real flight may be too quick for, and would then cost more. There are no vibrations, which would spread the threshold, and no spin–orbit coupling, which would lower it for a heavy open-shell atom. It isn't the ion energy at which sputtering begins, since an ion passes on only part of its energy, and that has to be turned outwards.", "check_against_measurements": "Three thresholds in r²SCAN were checked against electron-beam damage. A threshold's largest part is the energy to free an atom, which was checked by 24 elements' cohesive energies, without zero-point or spin–orbit terms. In r²SCAN those are a mean of 0.36 eV (6%) off, and the differences between elements 0.51 eV (25%), of which 94% have the right sign. The three thresholds meet the marks that were set beforehand, but those differences miss theirs, of 20%, so a comparison between elemental solids is rough. Ge's own cohesive energy is 3.89 eV, 0.8% over its sublimation enthalpy at 298 K (CODATA, 1989). Its bonds to other elements weren't checked.", "slab": "Cl₄Ge₅₆H₂₀, over 128 Å². The slab was cut from the bulk crystal, with 7 atomic layers and an H-capped back. The lowest 2 layers and their H are held. Of the surface before its modification: The p(2×2) buckling stands in for the real face's closely related c(4×2). The modified layer is the lowest, in r²SCAN+rVV10 in our DFT code, of those that learned potentials proposed after 10,538 trial structures. A plasma leaves a layer that is less ordered, and often thicker. Its lattice is r²SCAN+rVV10's, from our DFT code. Its free atoms were relaxed in r²SCAN in VASP, to a largest force of 0.04 eV/Å.", "threshold_in_r²SCAN": {"eV": 6.69, "between_eV": [6.601, 6.964], "found": "where the spare energy vanishes, by interpolation", "the_Ge_leaves_just_above_it_as": "GeCl", "ratio_to_the_frozen_removal_energy": 1.31, "note": "After a kick of 6.601 eV, GeCl comes clear, but too slowly along the normal to get away. It then still has 0.6 eV of sideways motion, and wasn't followed further, so it might bounce off, and a kick under this threshold remove it in the end."}, "the_kicked_atoms": {"about": "In r²SCAN, before the kick. Bonds are judged by distance, up to 1.25 times the covalent radii's sum, but none is counted between a compound's cations, and only one for an H on a non-metal. Bader's charges scatter by about 0.1 e between like atoms, and divide a bond between the host's own atoms unreliably.", "kicked_mass_Da": 108.1, "depth_of_the_Ge_under_the_highest_atom_Å": 2.03, "bonds_to_the_rest_Å": {"Ge–Ge": [2.46, 2.46, 2.51]}, "bonds_within_the_group_Å": {"Ge–Cl": [2.19]}, "Bader_charges_e": {"the_kicked_Ge": 0.45, "the_whole_group": -0.08, "mean_of_the_atoms_that_hold_it": {"Ge": 0.1}}, "the_slab's_gap_on_these_k_points_eV": 1.42}, "frozen_removal_energy": {"about": "The energy to take the kicked atoms far away with every atom frozen, theirs and the slab's, as single points on the r²SCAN structure. The slab and the free atoms are each neutral, and each the lowest that a few starting spins led to. The other methods start from r²SCAN's electronic states, and only rVV10 has long-range dispersion. Nothing relaxes, so it's more than a desorption energy.", "eV": {"r²SCAN": 5.1, "r²SCAN+rVV10": 5.33, "PBEsol": 5.05, "RPBE": 4.12, "HSE06": 5.17}, "the_methods": "agree that it costs energy", "spread_eV": 1.22, "spread_%_of_r²SCAN's": 23.9, "moments_in_r²SCAN_μB": {"free GeCl": 1, "the slab that is left": 1.0}}, "trials_in_r²SCAN": [{"kick_eV": 6.601, "outcome": "GeCl comes clear, but would fall back", "after_fs": 417, "steps_calculated": 190, "highest_rise_of_the_group's_centre_Å": 4.91, "kinetic_energy_along_the_normal_eV": 0.04, "binding_that_remains_eV": 0.17, "spare_eV": -0.12, "gained_by_changes_of_spin_state_eV": 0.01, "drift_of_the_total_energy_%_of_the_kick": -0.7}, {"kick_eV": 6.964, "outcome": "GeCl leaves", "after_fs": 247, "steps_calculated": 115, "highest_rise_of_the_group's_centre_Å": 4.52, "kinetic_energy_along_the_normal_eV": 0.64, "binding_that_remains_eV": 0.25, "spare_eV": 0.38, "gained_by_changes_of_spin_state_eV": 0.04, "drift_of_the_total_energy_%_of_the_kick": 0.1}, {"kick_eV": 7.439, "outcome": "GeCl leaves", "after_fs": 203, "steps_calculated": 93, "highest_rise_of_the_group's_centre_Å": 4.39, "kinetic_energy_along_the_normal_eV": 1.19, "binding_that_remains_eV": 0.32, "spare_eV": 0.88, "gained_by_changes_of_spin_state_eV": 0.01, "drift_of_the_total_energy_%_of_the_kick": -0.2}], "the_slowest_flight_that_left": {"about": "In r²SCAN, after the kick of 6.964 eV. The rise, the kinetic energy and the pull are along the normal, for the centre of mass of the kicked atoms with any ligands that hung on them, less any that have broken away. Their moment is that within the PAW spheres, which hold only part of it.", "columns": ["fs", "rise_Å", "kinetic_energy_eV", "the_cell's_potential_energy_eV", "pull_back_eV_per_Å", "moment_μB"], "rows": [[16.19, 0.56, 6.04, 0.88, 2.89, 0.0], [31.59, 1.03, 4.48, 2.26, 3.48, 0.0], [51.39, 1.54, 3.18, 3.39, 1.92, 0.0], [73.39, 2.03, 2.42, 3.94, 1.16, 0.04], [97.59, 2.5, 1.9, 4.19, 1.05, 0.02], [128.39, 3.03, 1.4, 4.69, 0.92, 0.0], [161.39, 3.5, 0.99, 5.2, 0.74, 0.0], [200.99, 4.0, 0.78, 5.42, 0.38, 0.24], [247.19, 4.52, 0.64, 5.49, 0.2, 0.32]], "hardest_pull_eV_per_Å": 3.49, "at_a_rise_of_Å": 0.97, "as_GeCl_comes_clear": {"angle_from_the_normal_deg": 34, "kinetic_energy_of_its_sideways_motion_eV": 0.28, "kinetic_energy_of_its_rotation_and_vibration_eV": 0.1, "kinetic_energy_of_the_slab_eV": 0.47, "largest_move_of_an_atom_of_the_slab_Å": 1.43}}, "tests_of_the_method": {"The frozen removal energy in r²SCAN on a Γ-centred 3×3 mesh": {"eV": 5.1, "difference_eV": 0.0, "difference_%": 0.1}}, "structure": {"about": "In Å, with atoms counted from 0.", "cell": [[11.313, 0.0, 0.0], [0.0, 11.313, 0.0], [0.0, 0.0, 25.2]], "symbols": ["Ge", "Ge", "Ge", "Ge", "Ge", "Ge", "Ge", "Ge", "Ge", "Ge", "Ge", "Ge", "Ge", "Ge", "Ge", "Ge", "H", "H", "H", "H", "H", "H", "H", "H", "H", "H", "H", "H", "H", "H", "H", "H", "Ge", "Ge", "Ge", "Ge", "Ge", "Ge", "Ge", "Ge", "Ge", "Ge", "Ge", "Ge", "Ge", "Ge", "Ge", "Ge", "Ge", "Ge", "Ge", "Ge", "H", "Cl", "H", "Cl", "Ge", "Ge", "Ge", "Ge", "Ge", "Ge", "Ge", "Ge", "Ge", "Ge", "Ge", "Ge", "Ge", "Ge", "Ge", "Ge", "Ge", "Ge", "Ge", "Ge", "H", "Cl", "H", "Cl"], "positions": [[8.485, 5.657, 2.938], [0.0, 8.485, 2.938], [8.485, 0.0, 2.938], [0.0, 2.828, 2.938], [2.828, 5.657, 2.938], [5.657, 8.485, 2.938], [2.828, 0.0, 2.938], [5.657, 2.828, 2.938], [9.899, 4.243, 4.352], [1.414, 7.071, 4.352], [9.899, 9.899, 4.352], [1.414, 1.414, 4.352], [4.243, 4.243, 4.352], [7.071, 7.071, 4.352], [4.243, 9.899, 4.352], [7.071, 1.414, 4.352], [7.63, 4.815, 2.007], [9.34, 6.498, 2.007], [0.842, 9.34, 2.007], [10.472, 7.63, 2.007], [7.648, 10.459, 2.0], [9.322, 0.855, 2.0], [10.459, 1.992, 2.0], [0.855, 3.665, 2.0], [1.992, 4.802, 2.0], [3.665, 6.511, 2.0], [4.802, 7.648, 2.0], [6.511, 9.322, 2.0], [1.974, 10.472, 2.007], [3.683, 0.842, 2.007], [4.815, 1.974, 2.007], [6.498, 3.683, 2.007], [0.02, 5.637, 5.762], [2.85, 8.464, 5.76], [11.293, 0.022, 5.762], [2.805, 2.851, 5.761], [1.414, 4.242, 7.256], [4.242, 7.072, 7.256], [1.416, 9.899, 7.092], [4.241, 1.416, 7.092], [2.829, 5.657, 8.719], [5.656, 8.486, 8.72], [2.829, 0.001, 8.464], [5.657, 2.829, 8.464], [4.332, 4.181, 10.024], [7.133, 6.983, 10.024], [4.18, 9.989, 10.024], [6.983, 1.476, 10.024], [6.169, 5.145, 11.32], [9.029, 7.942, 11.254], [5.145, 0.512, 11.32], [7.942, 3.372, 11.254], [5.807, 5.508, 12.771], [8.509, 2.803, 13.286], [5.508, 0.151, 12.772], [8.461, 8.514, 13.285], [-5.637, -0.02, 5.762], [-2.807, 2.807, 5.76], [5.636, -5.635, 5.762], [-2.851, -2.806, 5.761], [-4.243, -1.414, 7.256], [-1.415, 1.416, 7.256], [-4.241, 4.242, 7.092], [-1.415, -4.241, 7.092], [-2.828, 0.0, 8.719], [0.0, 2.829, 8.72], [-2.828, -5.656, 8.464], [0.001, -2.828, 8.464], [-1.325, -1.476, 10.024], [1.477, 1.326, 10.024], [-1.476, 4.332, 10.025], [1.326, -4.18, 10.024], [0.512, -0.511, 11.32], [3.373, 2.285, 11.254], [-0.511, -5.145, 11.321], [2.285, -2.285, 11.254], [0.15, -0.149, 12.771], [2.855, -2.852, 13.286], [-0.149, -5.505, 12.772], [2.805, 2.856, 13.286]], "held_atoms": [0, 1, 2, 3, 4, 5, 6, 7, 8, 9, 10, 11, 12, 13, 14, 15, 16, 17, 18, 19, 20, 21, 22, 23, 24, 25, 26, 27, 28, 29, 30, 31], "kicked_atoms": [49, 55], "direction_of_the_kick": [0, 0, 1], "moves_of_over_0.2_Å_by_the_end_of_the_trial_at_6.964_eV": {"Ge 38": [-0.12, -0.09, 0.19], "Ge 40": [-0.1, 0.07, 0.2], "Ge 45": [0.26, 0.42, 0.2], "Ge 48": [0.22, 0.23, 0.05], "Ge 49": [0.12, -0.12, 4.59], "Cl 55": [1.63, -1.63, 4.37], "Ge 62": [0.09, 0.11, 0.19], "Ge 65": [-0.07, 0.1, 0.2], "Ge 66": [0.14, 0.16, 0.31], "Ge 67": [-0.16, -0.14, 0.31], "Ge 68": [-0.42, -0.27, 0.2], "Ge 70": [0.22, 0.19, 0.33], "Ge 71": [-0.19, -0.22, 0.33], "Ge 72": [-0.23, -0.22, 0.05], "Ge 74": [0.24, -0.24, 0.92], "H 78": [0.99, -0.99, -0.31], "Cl 79": [0.14, -0.14, 0.12]}}, "run_times": ["r²SCAN relaxation in VASP (80 atoms): 398 s on 32 vCPUs (AMD EPYC).", "single point in VASP (r²SCAN), 7 runs (78 to 80 atoms): 61 to 627 s each on 32 vCPUs (AMD EPYC, Intel Xeon).", "single points of a free atom or molecule in VASP, in several spin states (r²SCAN), 4 runs (2 atoms): 56 to 68 s each on 16 vCPUs (AMD EPYC).", "a leg of a r²SCAN trajectory in VASP, 11 runs (80 atoms): 1,819 to 4,973 s each on 32 vCPUs (AMD EPYC, Intel Xeon).", "single points in VASP (r²SCAN, r²SCAN+rVV10, PBEsol, RPBE), 2 runs (78 to 80 atoms): 171 to 471 s each on 32 vCPUs (AMD EPYC).", "single points of a free atom or molecule in VASP, in several spin states (r²SCAN, r²SCAN+rVV10, PBEsol, RPBE) (2 atoms): 90 s on 16 vCPUs (AMD EPYC).", "r²SCAN single point in VASP, with Bader's charges by critic2 (80 atoms): 96 s on 32 vCPUs (Intel Xeon).", "single points in VASP (r²SCAN, HSE06), 2 runs (78 to 80 atoms): 774 to 2,254 s each on 32 vCPUs (AMD EPYC).", "single points of a free atom or molecule in VASP, in several spin states (r²SCAN, HSE06) (2 atoms): 89 s on 16 vCPUs (AMD EPYC)."]}